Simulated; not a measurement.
{"material": "Ru₂Si on AlP(001)", "family": "semiconductors under one contact", "design": {"semiconductor": "AlP", "face": "(001)", "contact": "Ru2Si"}, "name": "Ru₂Si on AlP(001)", "semiconductor": "AlP", "semiconductor_face": "(001)", "contact": "Ru2Si", "contact_structure": "Co₂Si type", "contact_space_group": "Pnma", "spin": "none, so any magnetic order is left out", "terminating_element": null, "segregated_element": null, "method": "Periodic cells of alternating semiconductor and contact, each with two interfaces and its own orientation of the contact, which takes the strain. The learned potential PET-MAD chose each cell's endings and arrangement. Our DFT code then relaxed all but the semiconductor's middle in r²SCAN (PAW, 480 eV). A barrier joins r²SCAN's Fermi level to the bulk's HSE06 band edges through the electrostatic potential in that middle, with spin–orbit coupling in the valence edge. It and the interface energy are means of the cell's two interfaces. The interface energy is against the bulk semiconductor and the strained contact, whose strain energy is the learned potential's, at the chemical potentials given, which are in the middle of any range that is left free, and against the pure element for any added atoms. That with no reservoir has each cell at the potentials that favour it least, of those that the two crystals allow. A relaxation has settled once its forces are under 0.12 eV/Å and the next step promises under 0.03 eV, or once they are under 0.35 eV/Å and two steps have gained under 0.03 eV.", "check_against_measurements": {"summary": "The calculated electron barriers were compared with 84 published values, for cleanly laid metals and a few silicides on 16 semiconductors, and their difference between two semiconductors under one contact was 0.42 eV off (root mean square), or 0.38 eV without two partly finished cases. Diamond, SiC, GaN and ZnO were then set aside, as their barriers had been 0.6 to 1.2 eV off in separate checks of changing the contact, and on the other eleven it was 0.30 eV off, against 0.58 eV for predicting none, with barriers that were 0.16 eV too low on average, and nearly 0.4 eV on ZnS, ZnTe and CdTe. The difference between two contacts on one III–V crystal was worse than predicting none, and so was that between two nitrides or other such compounds on Si or Ge. On Ge, counting a later comparison, six of the seven contacts that were calculated under 0.35 eV measure 0.49 to 0.60. The ordered alloys, InAs, GaSb, AlSb, AlP, BP, BAs, BeTe, CdSe, the polar faces of CdS, compound contacts on any of these but Si and Ge, hole barriers, interface energies and the effect of changing the face are unchecked.", "properties": {"electron barrier": {"bar": "missed, with an error in a change of 0.42 eV, against a bar of 0.40 and 1.50 for predicting no change, once two partly finished cases are counted", "least_change_taken_as_resolved": "0.45 eV"}}, "failed": {"a barrier's change between two contacts on one III–V crystal": "an error in a change of 0.22 eV, against a bar of 0.40 and 0.17 for predicting no change", "a barrier's change between two nitrides or other such compounds on Si or Ge": "an error in a change of 0.36 eV, against a bar of 0.40 and 0.26 for predicting no change"}}, "notes": ["every interface is clean and at 0 K; the search lets the outer 3 to 4 Å of each crystal mix, which for a reactive metal can take up most or all of the contact, as that may be only 11 Å thick", "the search is short and can miss the lowest arrangement, and the barriers have no image lowering or band bending", "the k-mesh is shifted to leave out the zone's centre, so states at a band's very edge aren't sampled; a negative barrier means that the Fermi level lies in the band, and its size is rough", "VASP supplied the band edges' small steps from the k-mesh to the true extrema, and the spin–orbit shift"], "electron_barrier_eV": 0.7, "hole_barrier_eV": 1.56, "hse06_band_gap_eV": 2.26, "interface_energy_J_per_m2": 1.25, "interface_energy_with_no_reservoir_J_per_m2": 1.33, "values_are": "means over the cells", "cells_without_a_result": 0, "barrier_standard_error_eV": 0.19, "barrier_standard_error_is": "from the difference between a cell's two interfaces", "chemical_potentials_against_the_elements_eV": {"Al": -0.75, "P": -0.75, "Ru": -0.3, "Si": -0.6}, "cells": [{"contact_face": "(100)", "contact_strains_percent": [4.7, -3.4], "area_angstrom2": 59.9, "formula": "Al35P36Ru49Si24", "electron_barrier_eV": 0.64, "hole_barrier_eV": 1.61, "interface_energy_J_per_m2": 0.99, "rough_electron_barriers_at_the_semiconductors_upper_and_lower_faces_from_the_field_in_its_middle_eV": [1.15, 0.14], "k_mesh": [4, 4, 1], "largest_force_eV_per_angstrom": 0.097, "relaxation_settled": true, "thickest_mixed_layer_angstrom": 0.7, "contact_atoms": 73, "contact_atoms_over_3.6_angstrom_from_the_semiconductors": 46, "structure_from_the_learned_potential": {"lattice_angstrom": [[7.738, 0.0, 0.0], [0.0, 7.738, 0.0], [-2.204, -1.95, 39.838]], "species": ["Si", "Si", "Si", "Si", "Ru", "Ru", "Ru", "Ru", "Ru", "Ru", "Si", "Si", "Ru", "Ru", "Si", "Si", "Ru", "Ru", "Al", "Al", "Al", "Ru", "P", "P", "P", "P", "Al", "Al", "Al", "Al", "P", "P", "P", "P", "Al", "Al", "Al", "Al", "P", "P", "P", "P", "Al", "Al", "Al", "Al", "P", "P", "P", "P", "Al", "Al", "Al", "Al", "P", "P", "P", "P", "Al", "Al", "Al", "Al", "P", "P", "P", "P", "Al", "Al", "Al", "Al", "P", "P", "P", "P", "Al", "Al", "Al", "Al", "P", "P", "P", "P", "Al", "Al", "Al", "Al", "P", "P", "P", "P", "Ru", "Ru", "Ru", "Ru", "Ru", "Ru", "Si", "Si", "Ru", "Ru", "Si", "Si", "Ru", "Ru", "Ru", "Ru", "Ru", "Ru", "Si", "Si", "Si", "Si", "Ru", "Ru", "Ru", "Ru", "Ru", "Ru", "Ru", "Ru", "Si", "Si", "Si", "Si", "Ru", "Ru", "Ru", "Ru", "Ru", "Ru", "Ru", "Ru", "Si", "Si", "Si", "Si", "Ru", "Ru", "Ru", "Ru", "Ru", "Ru", "Ru", "Ru"], "cartesian_positions_angstrom": [[7.284, 1.941, -15.68], [7.318, 5.81, -15.639], [3.47, 3.877, -15.319], [3.472, 7.744, -15.316], [0.867, 0.02, -15.107], [0.865, 3.86, -15.106], [5.991, 3.902, -14.267], [5.992, 7.726, -14.261], [2.677, 5.809, -14.059], [2.663, 1.941, -14.014], [4.954, 1.947, -13.401], [4.946, 5.812, -13.358], [0.124, 5.806, -13.007], [0.054, 1.949, -13.045], [1.563, 3.762, -12.849], [1.55, 0.121, -12.847], [3.827, 7.728, -12.111], [3.835, 3.892, -12.108], [6.593, 4.043, -11.781], [6.596, 7.547, -11.778], [2.175, 5.815, -11.611], [5.734, 1.923, -11.095], [3.538, 1.943, -10.687], [0.18, 1.906, -10.696], [7.739, 5.78, -10.418], [4.098, 5.801, -10.399], [1.896, 1.932, -9.037], [5.881, 5.817, -8.868], [2.091, 5.796, -8.904], [5.659, 1.948, -8.776], [1.93, 0.022, -7.598], [1.931, 3.839, -7.594], [5.806, 7.736, -7.48], [5.806, 3.894, -7.48], [3.843, 3.871, -6.143], [3.842, -0.0, -6.145], [0.025, 3.869, -6.146], [0.025, 0.001, -6.146], [3.869, 5.804, -4.788], [3.869, 1.935, -4.788], [0.0, 5.804, -4.788], [0.0, 1.935, -4.788], [5.804, 1.935, -3.42], [5.804, 5.804, -3.42], [1.935, 1.935, -3.42], [1.935, 5.804, -3.42], [5.804, 3.869, -2.052], [5.804, 0.0, -2.052], [1.935, 3.869, -2.052], [1.935, 0.0, -2.052], [0.0, 0.0, -0.684], [0.0, 3.869, -0.684], [3.869, 0.0, -0.684], [3.869, 3.869, -0.684], [0.0, 1.935, 0.684], [0.0, 5.804, 0.684], [3.869, 1.935, 0.684], [3.869, 5.804, 0.684], [1.935, 5.804, 2.052], [1.935, 1.935, 2.052], [5.804, 5.804, 2.052], [5.804, 1.935, 2.052], [1.935, 0.0, 3.42], [1.935, 3.869, 3.42], [5.804, 0.0, 3.42], [5.804, 3.869, 3.42], [3.869, 3.869, 4.788], [3.869, 0.0, 4.788], [7.738, 3.869, 4.788], [7.738, 0.0, 4.788], [3.848, 5.804, 6.143], [3.848, 1.934, 6.143], [7.759, 5.803, 6.174], [7.759, 1.934, 6.174], [5.784, 1.932, 7.483], [5.784, 5.801, 7.483], [1.957, 5.805, 7.579], [1.957, 1.936, 7.58], [5.729, 7.735, 8.837], [5.73, 3.866, 8.836], [2.008, 3.871, 8.99], [2.007, 0.001, 8.99], [7.67, 3.875, 10.128], [7.67, 7.74, 10.128], [3.971, 3.868, 10.523], [3.971, 7.737, 10.524], [6.5, 5.794, 11.762], [6.498, 1.925, 11.763], [1.877, 5.799, 12.148], [1.875, 1.932, 12.148], [4.207, 5.804, 12.267], [4.206, 1.935, 12.267], [0.0, 3.85, 12.524], [-0.002, 7.722, 12.525], [2.492, 7.736, 13.498], [2.493, 3.867, 13.501], [4.945, 7.733, 13.671], [4.946, 3.864, 13.671], [6.384, 5.796, 14.068], [6.383, 1.926, 14.069], [1.341, 1.929, 14.485], [1.34, 5.798, 14.485], [3.803, 5.801, 15.051], [3.802, 1.93, 15.051], [0.351, 7.734, 15.327], [0.35, 3.864, 15.327], [5.531, 7.732, 16.074], [5.531, 3.863, 16.074], [2.94, 7.732, 16.264], [2.94, 3.863, 16.262], [6.802, 5.797, 16.733], [6.802, 1.928, 16.733], [1.668, 5.796, 16.914], [1.668, 1.927, 16.915], [4.318, 5.798, 17.668], [4.318, 1.928, 17.668], [7.642, 7.731, 17.951], [7.642, 3.862, 17.951], [2.55, 7.73, 18.735], [2.552, 3.861, 18.735], [5.134, 7.731, 18.872], [5.137, 3.862, 18.868], [1.266, 5.798, 19.386], [1.266, 1.927, 19.386], [6.423, 5.798, 19.518], [6.423, 1.926, 19.518], [3.793, 5.8, 20.29], [3.793, 1.928, 20.289], [0.418, 7.733, 20.569], [0.42, 3.864, 20.563], [5.523, 7.73, 21.345], [5.522, 3.861, 21.336], [2.955, 7.73, 21.479], [2.952, 3.861, 21.471], [6.792, 5.798, 21.994], [6.792, 1.924, 21.995], [1.648, 5.794, 22.093], [1.648, 1.924, 22.092], [4.281, 5.785, 22.916], [4.282, 1.938, 22.914], [7.643, 7.729, 23.19], [7.633, 3.86, 23.17], [2.555, 7.729, 23.95], [2.559, 3.861, 23.931]]}, "structure_relaxed_in_r2scan": {"lattice_angstrom": [[7.738, 0.0, 0.0], [0.0, 7.738, 0.0], [-2.191, -1.944, 39.926]], "species": ["Si", "Si", "Si", "Si", "Ru", "Ru", "Ru", "Ru", "Ru", "Ru", "Si", "Si", "Ru", "Ru", "Si", "Si", "Ru", "Ru", "Al", "Al", "Al", "Ru", "P", "P", "P", "P", "Al", "Al", "Al", "Al", "P", "P", "P", "P", "Al", "Al", "Al", "Al", "P", "P", "P", "P", "Al", "Al", "Al", "Al", "P", "P", "P", "P", "Al", "Al", "Al", "Al", "P", "P", "P", "P", "Al", "Al", "Al", "Al", "P", "P", "P", "P", "Al", "Al", "Al", "Al", "P", "P", "P", "P", "Al", "Al", "Al", "Al", "P", "P", "P", "P", "Al", "Al", "Al", "Al", "P", "P", "P", "P", "Ru", "Ru", "Ru", "Ru", "Ru", "Ru", "Si", "Si", "Ru", "Ru", "Si", "Si", "Ru", "Ru", "Ru", "Ru", "Ru", "Ru", "Si", "Si", "Si", "Si", "Ru", "Ru", "Ru", "Ru", "Ru", "Ru", "Ru", "Ru", "Si", "Si", "Si", "Si", "Ru", "Ru", "Ru", "Ru", "Ru", "Ru", "Ru", "Ru", "Si", "Si", "Si", "Si", "Ru", "Ru", "Ru", "Ru", "Ru", "Ru", "Ru", "Ru"], "cartesian_positions_angstrom": [[7.33, 1.937, -15.781], [7.342, 5.806, -15.719], [3.423, 3.876, -15.411], [3.421, 7.737, -15.412], [0.867, 0.013, -15.11], [0.868, 3.861, -15.111], [5.989, 3.882, -14.262], [5.989, 7.73, -14.256], [2.687, 5.807, -14.063], [2.665, 1.937, -14.041], [4.96, 1.939, -13.425], [4.976, 5.805, -13.397], [0.151, 5.806, -13.044], [0.089, 1.944, -13.033], [1.594, 3.753, -12.868], [1.587, 0.124, -12.867], [3.849, 7.744, -12.114], [3.854, 3.87, -12.114], [6.64, 4.029, -11.82], [6.644, 7.572, -11.816], [2.208, 5.808, -11.644], [5.762, 1.93, -11.091], [3.555, 1.938, -10.677], [0.189, 1.923, -10.697], [7.753, 5.79, -10.448], [4.115, 5.804, -10.406], [1.923, 1.934, -9.02], [5.896, 5.806, -8.89], [2.111, 5.801, -8.917], [5.621, 1.936, -8.774], [1.921, 0.015, -7.591], [1.921, 3.85, -7.589], [5.8, 7.717, -7.488], [5.8, 3.894, -7.489], [3.841, 3.874, -6.153], [3.841, -0.005, -6.154], [0.012, 3.868, -6.151], [0.013, 0.001, -6.151], [3.869, 5.804, -4.788], [3.869, 1.935, -4.788], [0.0, 5.804, -4.788], [0.0, 1.935, -4.788], [5.804, 1.935, -3.42], [5.804, 5.804, -3.42], [1.935, 1.935, -3.42], [1.935, 5.804, -3.42], [5.804, 3.869, -2.052], [5.804, 0.0, -2.052], [1.935, 3.869, -2.052], [1.935, 0.0, -2.052], [0.0, 0.0, -0.684], [0.0, 3.869, -0.684], [3.869, 0.0, -0.684], [3.869, 3.869, -0.684], [0.0, 1.935, 0.684], [0.0, 5.804, 0.684], [3.869, 1.935, 0.684], [3.869, 5.804, 0.684], [1.935, 5.804, 2.052], [1.935, 1.935, 2.052], [5.804, 5.804, 2.052], [5.804, 1.935, 2.052], [1.935, 0.0, 3.42], [1.935, 3.869, 3.42], [5.804, 0.0, 3.42], [5.804, 3.869, 3.42], [3.869, 3.869, 4.788], [3.869, 0.0, 4.788], [7.738, 3.869, 4.788], [7.738, 0.0, 4.788], [3.86, 5.804, 6.134], [3.86, 1.934, 6.135], [7.77, 5.804, 6.164], [7.77, 1.934, 6.164], [5.799, 1.933, 7.482], [5.799, 5.802, 7.482], [1.968, 5.802, 7.566], [1.968, 1.934, 7.567], [5.737, 7.736, 8.83], [5.737, 3.867, 8.83], [2.043, 3.868, 8.959], [2.042, -0.002, 8.96], [7.707, 3.871, 10.075], [7.705, 7.731, 10.077], [3.99, 3.866, 10.539], [3.989, 7.734, 10.537], [6.481, 5.796, 11.81], [6.479, 1.926, 11.815], [1.822, 5.799, 12.165], [1.819, 1.928, 12.165], [4.146, 5.802, 12.288], [4.144, 1.929, 12.288], [0.026, 3.857, 12.472], [0.024, 7.731, 12.475], [2.46, 7.732, 13.504], [2.46, 3.863, 13.5], [4.88, 7.732, 13.723], [4.878, 3.863, 13.722], [6.348, 5.795, 14.076], [6.346, 1.927, 14.079], [1.335, 1.928, 14.52], [1.334, 5.797, 14.519], [3.771, 5.796, 15.075], [3.771, 1.93, 15.076], [0.313, 7.732, 15.309], [0.315, 3.862, 15.309], [5.506, 7.731, 16.065], [5.511, 3.862, 16.066], [2.931, 7.732, 16.287], [2.932, 3.863, 16.292], [6.76, 5.797, 16.792], [6.759, 1.928, 16.794], [1.646, 5.798, 16.938], [1.646, 1.927, 16.938], [4.31, 5.798, 17.694], [4.31, 1.927, 17.694], [7.623, 7.731, 17.945], [7.626, 3.862, 17.95], [2.53, 7.731, 18.751], [2.532, 3.862, 18.751], [5.085, 7.731, 18.91], [5.09, 3.862, 18.904], [1.295, 5.796, 19.457], [1.295, 1.928, 19.457], [6.425, 5.799, 19.53], [6.425, 1.925, 19.531], [3.808, 5.797, 20.345], [3.807, 1.927, 20.345], [0.407, 7.732, 20.588], [0.403, 3.862, 20.587], [5.527, 7.731, 21.387], [5.532, 3.862, 21.372], [2.947, 7.731, 21.515], [2.954, 3.862, 21.508], [6.831, 5.801, 22.005], [6.831, 1.924, 22.006], [1.666, 5.793, 22.136], [1.666, 1.931, 22.138], [4.295, 5.784, 22.992], [4.295, 1.939, 22.99], [7.64, 7.731, 23.23], [7.622, 3.863, 23.217], [2.563, 7.73, 24.019], [2.587, 3.863, 24.013]]}}, {"contact_face": "(001)", "contact_strains_percent": [4.0, 2.5], "area_angstrom2": 89.8, "formula": "Al53P53Ru81Si41", "electron_barrier_eV": 0.77, "hole_barrier_eV": 1.48, "interface_energy_J_per_m2": 1.33, "rough_electron_barriers_at_the_semiconductors_upper_and_lower_faces_from_the_field_in_its_middle_eV": [1.02, 0.53], "k_mesh": [6, 2, 1], "largest_force_eV_per_angstrom": 0.098, "relaxation_settled": true, "thickest_mixed_layer_angstrom": 1.4, "contact_atoms": 122, "contact_atoms_over_3.6_angstrom_from_the_semiconductors": 82, "structure_from_the_learned_potential": {"lattice_angstrom": [[3.869, 3.869, 0.0], [-11.608, 11.608, 0.0], [6.676, -3.905, 41.599]], "species": ["Ru", "Ru", "Ru", "Ru", "Si", "Si", "Si", "Si", "Ru", "Ru", "Ru", "Ru", "Ru", "Ru", "Si", "Si", "Si", "Ru", "Ru", "Si", "Ru", "Ru", "Ru", "Si", "Al", "Al", "Ru", "Al", "Al", "P", "P", "P", "Ru", "P", "P", "P", "Al", "Al", "Al", "Al", "Al", "Al", "P", "P", "P", "P", "P", "P", "Al", "Al", "Al", "Al", "Al", "Al", "P", "P", "P", "P", "P", "P", "Al", "Al", "Al", "Al", "Al", "Al", "P", "P", "P", "P", "P", "P", "Al", "Al", "Al", "Al", "Al", "Al", "P", "P", "P", "P", "P", "P", "Al", "Al", "Al", "Al", "Al", "Al", "P", "P", "P", "P", "P", "P", "Al", "Al", "Al", "Al", "Al", "Al", "P", "P", "P", "P", "P", "P", "Al", "Al", "Al", "Al", "Al", "Al", "P", "P", "P", "P", "P", "P", "Al", "Al", "Al", "Al", "Al", "Al", "Al", "P", "P", "P", "P", "P", "Ru", "Ru", "Ru", "Ru", "Ru", "Si", "Ru", "Ru", "Si", "Si", "Ru", "Si", "Ru", "Ru", "Ru", "Ru", "Si", "Si", "Si", "Si", "Ru", "Ru", "Ru", "Ru", "Ru", "Ru", "Ru", "Ru", "Si", "Si", "Si", "Si", "Ru", "Ru", "Ru", "Ru", "Ru", "Ru", "Ru", "Ru", "Si", "Si", "Si", "Si", "Ru", "Ru", "Ru", "Ru", "Ru", "Ru", "Ru", "Ru", "Si", "Si", "Si", "Si", "Ru", "Ru", "Ru", "Ru", "Ru", "Ru", "Ru", "Ru", "Si", "Si", "Si", "Si", "Ru", "Ru", "Ru", "Ru", "Ru", "Ru", "Ru", "Ru", "Si", "Si", "Si", "Si", "Ru", "Ru", "Ru", "Ru", "Ru", "Ru", "Ru", "Ru", "Si", "Si", "Si", "Si", "Ru", "Ru", "Ru", "Ru"], "cartesian_positions_angstrom": [[0.837, 2.51, -15.197], [-7.888, 11.272, -15.164], [-4.868, 8.367, -15.069], [-2.027, 5.426, -14.997], [0.214, 4.839, -14.261], [-5.434, 10.709, -14.237], [-2.572, 7.766, -14.16], [-8.483, 13.468, -14.234], [-10.649, 11.382, -14.186], [-1.889, 2.707, -14.084], [-4.663, 5.603, -14.036], [-7.564, 8.708, -13.996], [2.183, 3.876, -13.179], [-3.487, 9.828, -13.019], [-5.689, 7.596, -13.032], [0.124, 1.786, -13.114], [-8.765, 10.558, -13.087], [-6.507, 12.51, -13.071], [-0.713, 6.724, -12.795], [-2.736, 4.643, -12.815], [-9.286, 12.754, -11.977], [-0.451, 3.951, -11.936], [-3.668, 7.334, -11.858], [1.411, 5.656, -11.91], [-4.476, 11.79, -11.759], [-1.496, 8.822, -11.753], [-5.845, 9.672, -11.61], [-7.421, 15.044, -11.738], [-7.496, 11.387, -10.987], [-3.762, 9.309, -10.634], [-0.642, 5.81, -10.62], [0.447, 2.114, -10.582], [-2.949, 3.571, -10.482], [-3.963, 5.811, -10.085], [-7.747, 13.515, -10.014], [-7.726, 9.258, -9.954], [-1.575, 1.891, -9.243], [-5.691, 9.603, -8.927], [-2.076, 9.684, -8.862], [1.92, 2.025, -8.766], [-2.057, 5.843, -8.754], [-9.652, 9.654, -8.746], [-1.936, 3.782, -7.659], [1.942, 4.024, -7.584], [-5.783, 11.528, -7.504], [-9.699, 11.641, -7.484], [-5.769, 7.727, -7.496], [-1.953, 7.78, -7.467], [-3.85, 11.612, -6.139], [-7.732, 11.595, -6.136], [-3.84, 3.861, -6.168], [-3.867, 7.727, -6.11], [-0.033, 0.01, -6.139], [-0.0, 3.894, -6.202], [-7.738, 9.673, -4.788], [-7.738, 13.542, -4.788], [-3.869, 5.804, -4.788], [-3.869, 9.673, -4.788], [0.0, 1.935, -4.788], [0.0, 5.804, -4.788], [-1.935, 9.673, -3.42], [-5.804, 9.673, -3.42], [1.935, 5.804, -3.42], [-1.935, 5.804, -3.42], [-5.804, 13.542, -3.42], [-9.673, 13.542, -3.42], [-5.804, 7.738, -2.052], [-5.804, 11.608, -2.052], [-1.935, 3.869, -2.052], [-1.935, 7.738, -2.052], [-9.673, 11.608, -2.052], [1.935, 3.869, -2.052], [-3.869, 3.869, -0.684], [-3.869, 7.738, -0.684], [0.0, 0.0, -0.684], [0.0, 3.869, -0.684], [-7.738, 7.738, -0.684], [-7.738, 11.608, -0.684], [-3.869, 5.804, 0.684], [-3.869, 9.673, 0.684], [0.0, 1.935, 0.684], [0.0, 5.804, 0.684], [-7.738, 9.673, 0.684], [-7.738, 13.542, 0.684], [1.935, 5.804, 2.052], [-1.935, 5.804, 2.052], [-5.804, 13.542, 2.052], [1.935, 1.935, 2.052], [-5.804, 5.804, 2.052], [-5.804, 9.673, 2.052], [-1.935, 3.869, 3.42], [-1.935, 7.738, 3.42], [-9.673, 11.608, 3.42], [1.935, 3.869, 3.42], [-5.804, 7.738, 3.42], [-5.804, 11.608, 3.42], [0.0, 0.0, 4.788], [0.0, 3.869, 4.788], [-7.738, 7.738, 4.788], [-7.738, 11.608, 4.788], [-3.869, 3.869, 4.788], [-3.869, 7.738, 4.788], [-0.038, 1.932, 6.152], [-0.003, 5.796, 6.168], [-7.76, 9.679, 6.182], [-7.762, 13.543, 6.213], [-3.84, 5.809, 6.142], [-3.819, 9.672, 6.12], [-5.754, 9.613, 7.464], [-1.931, 5.879, 7.527], [1.918, 5.711, 7.542], [-5.761, 5.865, 7.505], [-9.75, 13.508, 7.559], [-9.684, 9.712, 7.618], [-5.613, 11.533, 8.752], [-2.01, 3.859, 8.762], [-5.556, 7.749, 8.897], [-1.954, 7.843, 8.926], [1.871, 3.787, 9.017], [-9.932, 11.669, 9.016], [-0.193, 3.756, 10.17], [-3.847, 4.101, 10.18], [-7.489, 7.71, 10.224], [-7.897, 14.862, 10.51], [-3.726, 8.228, 10.519], [-6.204, 11.257, 10.961], [-8.898, 12.116, 11.127], [0.109, 5.807, 11.238], [-8.506, 9.773, 11.277], [-0.168, 2.229, 11.942], [-3.073, 5.576, 11.908], [-5.914, 8.452, 12.087], [1.912, 4.538, 12.117], [-4.243, 10.059, 12.172], [-6.942, 13.246, 12.234], [-1.47, 7.188, 12.252], [-0.966, 4.481, 12.946], [-1.987, 9.494, 12.934], [-4.13, 7.326, 13.004], [-9.775, 13.373, 13.119], [-11.375, 11.553, 13.139], [-4.847, 12.3, 13.153], [-6.966, 10.287, 13.177], [-2.707, 2.805, 13.174], [-3.724, 4.761, 14.037], [-6.69, 7.615, 14.175], [-0.743, 1.95, 14.253], [-9.457, 10.628, 14.344], [1.031, 3.741, 14.346], [-7.828, 12.378, 14.388], [-1.998, 6.393, 14.473], [-5.018, 9.362, 14.479], [-2.616, 8.75, 15.098], [-8.353, 14.666, 15.228], [0.337, 5.934, 15.21], [-5.554, 11.709, 15.262], [-7.388, 9.736, 15.853], [-10.298, 12.735, 15.815], [-1.626, 4.046, 15.76], [-4.501, 6.862, 15.73], [-9.742, 10.382, 16.651], [-1.008, 1.698, 16.644], [-3.896, 4.606, 16.56], [-6.791, 7.474, 16.617], [-7.594, 12.537, 16.814], [1.128, 3.845, 16.793], [-1.745, 6.762, 16.797], [-4.623, 9.642, 16.783], [-4.914, 12.298, 17.834], [-7.806, 15.216, 17.823], [0.922, 6.532, 17.785], [-1.988, 9.395, 17.753], [-6.61, 10.596, 17.957], [-9.532, 13.509, 17.972], [-0.81, 4.796, 17.931], [-3.723, 7.668, 17.899], [-8.938, 11.19, 18.776], [-0.212, 2.481, 18.779], [-3.109, 5.371, 18.742], [-6.026, 8.298, 18.737], [-6.996, 13.131, 19.429], [1.712, 4.429, 19.409], [-1.174, 7.319, 19.396], [-4.065, 10.217, 19.39], [-8.546, 8.686, 20.206], [-11.45, 11.582, 20.218], [-2.729, 2.859, 20.192], [-5.623, 5.766, 20.148], [-6.836, 10.383, 20.347], [-9.731, 13.286, 20.375], [-1.024, 4.567, 20.35], [-3.934, 7.466, 20.302], [-9.49, 10.637, 21.402], [-0.782, 1.921, 21.405], [-3.673, 4.816, 21.365], [-6.588, 7.721, 21.35], [-7.788, 12.337, 21.563], [0.933, 3.626, 21.549], [-1.976, 6.523, 21.503], [-4.88, 9.423, 21.481], [-5.488, 11.758, 22.317], [-8.359, 14.65, 22.359], [0.344, 5.934, 22.325], [-2.56, 8.833, 22.274], [-7.406, 9.801, 22.969], [-10.302, 12.723, 23.0], [-1.592, 4.007, 22.989], [-4.501, 6.899, 22.929], [-9.714, 10.413, 23.802], [-0.981, 1.708, 23.82], [-3.9, 4.581, 23.756], [-6.848, 7.486, 23.72], [-7.57, 12.56, 23.959], [1.171, 3.87, 23.942], [-1.749, 6.75, 23.879], [-4.661, 9.642, 23.842], [-4.928, 12.305, 24.922], [-7.779, 15.222, 24.989], [0.908, 6.494, 24.969], [-1.994, 9.432, 24.886], [-6.626, 10.595, 25.099], [-9.513, 13.51, 25.149], [-0.802, 4.793, 25.144], [-3.712, 7.692, 25.054], [-8.913, 11.193, 25.953], [-0.179, 2.534, 25.969], [-3.078, 5.354, 25.884], [-6.078, 8.303, 25.836]]}, "structure_relaxed_in_r2scan": {"lattice_angstrom": [[3.869, 3.869, 0.0], [-11.608, 11.608, 0.0], [6.642, -3.938, 41.632]], "species": ["Ru", "Ru", "Ru", "Ru", "Si", "Si", "Si", "Si", "Ru", "Ru", "Ru", "Ru", "Ru", "Ru", "Si", "Si", "Si", "Ru", "Ru", "Si", "Ru", "Ru", "Ru", "Si", "Al", "Al", "Ru", "Al", "Al", "P", "P", "P", "Ru", "P", "P", "P", "Al", "Al", "Al", "Al", "Al", "Al", "P", "P", "P", "P", "P", "P", "Al", "Al", "Al", "Al", "Al", "Al", "P", "P", "P", "P", "P", "P", "Al", "Al", "Al", "Al", "Al", "Al", "P", "P", "P", "P", "P", "P", "Al", "Al", "Al", "Al", "Al", "Al", "P", "P", "P", "P", "P", "P", "Al", "Al", "Al", "Al", "Al", "Al", "P", "P", "P", "P", "P", "P", "Al", "Al", "Al", "Al", "Al", "Al", "P", "P", "P", "P", "P", "P", "Al", "Al", "Al", "Al", "Al", "Al", "P", "P", "P", "P", "P", "P", "Al", "Al", "Al", "Al", "Al", "Al", "Al", "P", "P", "P", "P", "P", "Ru", "Ru", "Ru", "Ru", "Ru", "Si", "Ru", "Ru", "Si", "Si", "Ru", "Si", "Ru", "Ru", "Ru", "Ru", "Si", "Si", "Si", "Si", "Ru", "Ru", "Ru", "Ru", "Ru", "Ru", "Ru", "Ru", "Si", "Si", "Si", "Si", "Ru", "Ru", "Ru", "Ru", "Ru", "Ru", "Ru", "Ru", "Si", "Si", "Si", "Si", "Ru", "Ru", "Ru", "Ru", "Ru", "Ru", "Ru", "Ru", "Si", "Si", "Si", "Si", "Ru", "Ru", "Ru", "Ru", "Ru", "Ru", "Ru", "Ru", "Si", "Si", "Si", "Si", "Ru", "Ru", "Ru", "Ru", "Ru", "Ru", "Ru", "Ru", "Si", "Si", "Si", "Si", "Ru", "Ru", "Ru", "Ru", "Ru", "Ru", "Ru", "Ru", "Si", "Si", "Si", "Si", "Ru", "Ru", "Ru", "Ru"], "cartesian_positions_angstrom": [[0.869, 2.549, -15.135], [-7.859, 11.282, -15.141], [-4.88, 8.403, -15.036], [-1.994, 5.461, -14.981], [0.245, 4.872, -14.29], [-5.388, 10.754, -14.293], [-2.563, 7.771, -14.173], [-8.465, 13.485, -14.247], [-10.654, 11.409, -14.172], [-1.875, 2.698, -14.068], [-4.68, 5.612, -14.058], [-7.569, 8.694, -13.936], [2.188, 3.889, -13.14], [-3.492, 9.799, -12.988], [-5.679, 7.573, -12.993], [0.108, 1.776, -13.058], [-8.789, 10.546, -13.083], [-6.522, 12.507, -13.065], [-0.645, 6.739, -12.786], [-2.757, 4.678, -12.828], [-9.288, 12.734, -11.979], [-0.504, 3.941, -11.944], [-3.593, 7.25, -11.896], [1.415, 5.634, -11.852], [-4.539, 11.729, -11.724], [-1.471, 8.812, -11.761], [-5.823, 9.592, -11.522], [-7.4, 14.996, -11.724], [-7.467, 11.355, -10.99], [-3.706, 9.236, -10.652], [-0.693, 5.823, -10.662], [0.491, 2.141, -10.58], [-2.957, 3.534, -10.364], [-3.965, 5.792, -10.06], [-7.743, 13.466, -10.016], [-7.751, 9.22, -9.955], [-1.532, 1.849, -9.283], [-5.701, 9.598, -8.954], [-2.095, 9.687, -8.863], [1.948, 2.031, -8.755], [-2.069, 5.878, -8.736], [-9.649, 9.66, -8.749], [-1.958, 3.781, -7.704], [1.951, 4.033, -7.571], [-5.79, 11.526, -7.51], [-9.698, 11.639, -7.482], [-5.78, 7.735, -7.498], [-1.955, 7.801, -7.451], [-3.86, 11.613, -6.148], [-7.731, 11.594, -6.145], [-3.83, 3.863, -6.177], [-3.882, 7.726, -6.113], [-0.025, 0.008, -6.137], [-0.015, 3.89, -6.221], [-7.738, 9.673, -4.788], [-7.738, 13.542, -4.788], [-3.869, 5.804, -4.788], [-3.869, 9.673, -4.788], [0.0, 1.935, -4.788], [0.0, 5.804, -4.788], [-1.935, 9.673, -3.42], [-5.804, 9.673, -3.42], [1.935, 5.804, -3.42], [-1.935, 5.804, -3.42], [-5.804, 13.542, -3.42], [-9.673, 13.542, -3.42], [-5.804, 7.738, -2.052], [-5.804, 11.608, -2.052], [-1.935, 3.869, -2.052], [-1.935, 7.738, -2.052], [-9.673, 11.608, -2.052], [1.935, 3.869, -2.052], [-3.869, 3.869, -0.684], [-3.869, 7.738, -0.684], [0.0, 0.0, -0.684], [0.0, 3.869, -0.684], [-7.738, 7.738, -0.684], [-7.738, 11.608, -0.684], [-3.869, 5.804, 0.684], [-3.869, 9.673, 0.684], [0.0, 1.935, 0.684], [0.0, 5.804, 0.684], [-7.738, 9.673, 0.684], [-7.738, 13.542, 0.684], [1.935, 5.804, 2.052], [-1.935, 5.804, 2.052], [-5.804, 13.542, 2.052], [1.935, 1.935, 2.052], [-5.804, 5.804, 2.052], [-5.804, 9.673, 2.052], [-1.935, 3.869, 3.42], [-1.935, 7.738, 3.42], [-9.673, 11.608, 3.42], [1.935, 3.869, 3.42], [-5.804, 7.738, 3.42], [-5.804, 11.608, 3.42], [0.0, 0.0, 4.788], [0.0, 3.869, 4.788], [-7.738, 7.738, 4.788], [-7.738, 11.608, 4.788], [-3.869, 3.869, 4.788], [-3.869, 7.738, 4.788], [-0.03, 1.933, 6.138], [0.004, 5.804, 6.16], [-7.752, 9.683, 6.178], [-7.756, 13.539, 6.204], [-3.835, 5.809, 6.134], [-3.813, 9.674, 6.119], [-5.75, 9.62, 7.474], [-1.923, 5.9, 7.522], [1.929, 5.73, 7.533], [-5.749, 5.871, 7.507], [-9.748, 13.502, 7.542], [-9.677, 9.708, 7.619], [-5.555, 11.539, 8.759], [-1.986, 3.884, 8.748], [-5.522, 7.756, 8.888], [-1.94, 7.855, 8.937], [1.878, 3.794, 8.972], [-9.966, 11.664, 8.994], [-0.157, 3.784, 10.144], [-3.817, 4.131, 10.167], [-7.423, 7.724, 10.249], [-7.933, 14.907, 10.505], [-3.71, 8.282, 10.519], [-6.144, 11.305, 10.972], [-8.866, 12.145, 11.064], [0.115, 5.847, 11.264], [-8.53, 9.81, 11.247], [-0.169, 2.217, 11.892], [-3.053, 5.586, 11.901], [-5.898, 8.495, 12.028], [1.892, 4.508, 12.118], [-4.232, 10.096, 12.221], [-6.971, 13.286, 12.226], [-1.461, 7.232, 12.25], [-0.984, 4.485, 12.924], [-1.955, 9.542, 12.894], [-4.113, 7.343, 12.977], [-9.784, 13.384, 13.053], [-11.341, 11.588, 13.123], [-4.825, 12.347, 13.127], [-6.994, 10.298, 13.134], [-2.714, 2.839, 13.164], [-3.742, 4.783, 14.049], [-6.669, 7.641, 14.164], [-0.753, 1.934, 14.198], [-9.468, 10.6, 14.317], [0.975, 3.709, 14.343], [-7.841, 12.338, 14.388], [-2.004, 6.403, 14.459], [-5.043, 9.34, 14.5], [-2.642, 8.778, 15.069], [-8.375, 14.629, 15.161], [0.324, 5.92, 15.187], [-5.55, 11.679, 15.215], [-7.39, 9.732, 15.845], [-10.321, 12.72, 15.778], [-1.624, 4.048, 15.742], [-4.511, 6.867, 15.728], [-9.764, 10.363, 16.617], [-1.02, 1.692, 16.615], [-3.905, 4.592, 16.552], [-6.824, 7.449, 16.587], [-7.612, 12.507, 16.809], [1.11, 3.822, 16.785], [-1.774, 6.748, 16.796], [-4.657, 9.609, 16.814], [-4.922, 12.296, 17.79], [-7.812, 15.215, 17.772], [0.918, 6.526, 17.751], [-1.991, 9.398, 17.728], [-6.628, 10.586, 17.978], [-9.551, 13.49, 17.966], [-0.812, 4.791, 17.948], [-3.727, 7.657, 17.934], [-8.957, 11.172, 18.776], [-0.231, 2.475, 18.783], [-3.119, 5.365, 18.751], [-6.043, 8.273, 18.747], [-7.01, 13.12, 19.416], [1.707, 4.416, 19.391], [-1.184, 7.319, 19.383], [-4.082, 10.214, 19.398], [-8.567, 8.667, 20.197], [-11.468, 11.563, 20.196], [-2.747, 2.846, 20.183], [-5.642, 5.756, 20.156], [-6.846, 10.371, 20.365], [-9.741, 13.282, 20.39], [-1.03, 4.568, 20.373], [-3.935, 7.467, 20.338], [-9.517, 10.617, 21.396], [-0.806, 1.901, 21.396], [-3.691, 4.803, 21.365], [-6.608, 7.71, 21.367], [-7.801, 12.325, 21.588], [0.92, 3.619, 21.573], [-1.982, 6.52, 21.528], [-4.897, 9.417, 21.528], [-5.499, 11.738, 22.347], [-8.378, 14.638, 22.384], [0.33, 5.927, 22.35], [-2.577, 8.825, 22.316], [-7.43, 9.804, 22.983], [-10.314, 12.71, 23.005], [-1.599, 3.999, 23.005], [-4.51, 6.887, 22.951], [-9.734, 10.41, 23.812], [-0.986, 1.694, 23.822], [-3.92, 4.574, 23.767], [-6.856, 7.476, 23.741], [-7.587, 12.546, 24.014], [1.15, 3.861, 23.986], [-1.765, 6.726, 23.93], [-4.68, 9.625, 23.917], [-4.927, 12.306, 24.932], [-7.788, 15.226, 25.012], [0.916, 6.504, 24.961], [-1.996, 9.424, 24.92], [-6.629, 10.58, 25.145], [-9.536, 13.508, 25.171], [-0.804, 4.796, 25.209], [-3.712, 7.684, 25.098], [-8.918, 11.172, 25.993], [-0.222, 2.535, 26.005], [-3.096, 5.343, 25.928], [-6.075, 8.287, 25.889]]}}, {"contact_face": "(011)", "contact_strains_percent": [4.0, -2.4], "area_angstrom2": 89.8, "formula": "Al50P49Ru64Si32", "electron_barrier_eV": 0.67, "hole_barrier_eV": 1.59, "interface_energy_J_per_m2": 1.45, "rough_electron_barriers_at_the_semiconductors_upper_and_lower_faces_from_the_field_in_its_middle_eV": [0.82, 0.52], "k_mesh": [6, 2, 1], "largest_force_eV_per_angstrom": 0.109, "relaxation_settled": true, "thickest_mixed_layer_angstrom": 0.0, "contact_atoms": 96, "contact_atoms_over_3.6_angstrom_from_the_semiconductors": 63, "structure_from_the_learned_potential": {"lattice_angstrom": [[3.869, 3.869, 0.0], [-11.608, 11.608, 0.0], [1.195, -4.943, 36.44]], "species": ["Ru", "Ru", "Ru", "Si", "Ru", "Si", "Si", "Si", "Si", "Ru", "Si", "Si", "Si", "Ru", "Ru", "Ru", "Ru", "Ru", "Ru", "Ru", "Ru", "Ru", "Ru", "Ru", "P", "P", "P", "P", "Al", "P", "P", "Al", "Al", "Al", "Al", "Al", "Al", "P", "P", "P", "P", "P", "P", "Al", "Al", "Al", "Al", "Al", "Al", "P", "P", "P", "P", "P", "P", "Al", "Al", "Al", "Al", "Al", "Al", "P", "P", "P", "P", "P", "P", "Al", "Al", "Al", "Al", "Al", "Al", "P", "P", "P", "P", "P", "P", "Al", "Al", "Al", "Al", "Al", "Al", "P", "P", "P", "P", "P", "P", "Al", "Al", "Al", "Al", "Al", "Al", "P", "P", "P", "P", "P", "P", "Al", "Al", "Al", "Al", "Al", "Al", "P", "P", "P", "P", "P", "P", "Al", "Al", "Al", "Al", "Al", "Al", "Al", "P", "Ru", "Ru", "Ru", "Ru", "Si", "Si", "Si", "Si", "Ru", "Ru", "Ru", "Ru", "Si", "Si", "Si", "Si", "Ru", "Ru", "Ru", "Ru", "Ru", "Ru", "Ru", "Ru", "Ru", "Ru", "Ru", "Ru", "Si", "Si", "Si", "Si", "Si", "Si", "Si", "Si", "Ru", "Ru", "Ru", "Ru", "Ru", "Ru", "Ru", "Ru", "Ru", "Ru", "Ru", "Ru", "Ru", "Ru", "Ru", "Ru", "Si", "Si", "Si", "Si", "Si", "Si", "Si", "Si", "Ru", "Ru", "Ru", "Ru", "Ru", "Ru", "Ru", "Ru", "Ru", "Ru", "Ru", "Ru"], "cartesian_positions_angstrom": [[-10.016, 12.944, -14.115], [-7.889, 9.4, -14.053], [-4.328, 7.094, -13.928], [-8.121, 14.506, -14.05], [-2.097, 3.492, -13.896], [-5.588, 11.389, -13.966], [0.123, 5.642, -13.817], [-2.422, 8.675, -13.746], [-0.236, 2.321, -13.086], [1.644, 3.908, -13.014], [-6.233, 8.091, -12.865], [-2.759, 5.462, -12.729], [-8.938, 11.245, -12.851], [-4.495, 9.635, -12.753], [-6.538, 13.312, -12.785], [-0.567, 7.519, -12.135], [0.171, 0.357, -11.777], [-0.584, 4.494, -11.679], [-6.908, 10.826, -11.693], [-3.312, 7.461, -11.537], [-5.891, 6.065, -11.552], [-4.326, 12.105, -11.566], [-9.035, 13.36, -11.518], [-2.156, 2.189, -11.376], [-3.902, 5.45, -10.566], [-7.021, 12.927, -10.609], [-4.085, 10.016, -10.527], [-0.004, 2.29, -10.455], [1.872, 3.847, -10.451], [-0.287, 6.243, -10.263], [-7.538, 9.604, -9.903], [-1.979, 9.684, -9.039], [-9.658, 13.175, -9.146], [-1.966, 2.184, -8.883], [-2.148, 5.824, -8.926], [-5.677, 13.446, -8.768], [-5.582, 9.617, -8.72], [1.94, 3.85, -7.755], [-2.022, 7.788, -7.59], [-5.742, 7.629, -7.503], [-9.695, 11.554, -7.481], [-1.957, 3.979, -7.449], [-5.754, 11.558, -7.4], [-3.806, 11.602, -6.112], [-7.727, 11.6, -6.12], [-3.947, 3.879, -6.156], [-3.855, 7.731, -6.12], [-0.061, 0.006, -6.189], [0.046, 3.881, -6.192], [-7.738, 9.673, -4.788], [-7.738, 13.542, -4.788], [-3.869, 5.804, -4.788], [-3.869, 9.673, -4.788], [0.0, 1.935, -4.788], [0.0, 5.804, -4.788], [-1.935, 9.673, -3.42], [-5.804, 9.673, -3.42], [1.935, 5.804, -3.42], [-1.935, 5.804, -3.42], [-5.804, 13.542, -3.42], [-9.673, 13.542, -3.42], [-5.804, 7.738, -2.052], [-5.804, 11.608, -2.052], [-1.935, 3.869, -2.052], [-1.935, 7.738, -2.052], [-9.673, 11.608, -2.052], [1.935, 3.869, -2.052], [-3.869, 3.869, -0.684], [-3.869, 7.738, -0.684], [0.0, 0.0, -0.684], [0.0, 3.869, -0.684], [-7.738, 7.738, -0.684], [-7.738, 11.608, -0.684], [-3.869, 5.804, 0.684], [-3.869, 9.673, 0.684], [0.0, 1.935, 0.684], [0.0, 5.804, 0.684], [-7.738, 9.673, 0.684], [-7.738, 13.542, 0.684], [1.935, 5.804, 2.052], [-1.935, 5.804, 2.052], [-5.804, 13.542, 2.052], [1.935, 1.935, 2.052], [-5.804, 5.804, 2.052], [-5.804, 9.673, 2.052], [-1.935, 3.869, 3.42], [-1.935, 7.738, 3.42], [-9.673, 11.608, 3.42], [1.935, 3.869, 3.42], [-5.804, 7.738, 3.42], [-5.804, 11.608, 3.42], [0.0, 0.0, 4.788], [0.0, 3.869, 4.788], [-7.738, 7.738, 4.788], [-7.738, 11.608, 4.788], [-3.869, 3.869, 4.788], [-3.869, 7.738, 4.788], [0.008, 1.953, 6.167], [0.038, 5.823, 6.234], [-7.765, 9.653, 6.092], [-7.834, 13.583, 6.171], [-3.87, 5.804, 6.184], [-3.8, 9.624, 6.164], [-5.813, 9.573, 7.362], [-9.713, 9.765, 7.414], [-1.943, 5.847, 7.551], [-1.895, 9.541, 7.588], [-1.838, 1.9, 7.632], [1.86, 2.091, 7.657], [-5.869, 11.552, 8.53], [-9.705, 11.681, 8.819], [-1.846, 3.922, 8.844], [-5.825, 7.672, 8.847], [2.018, 3.97, 9.231], [-1.986, 7.64, 9.23], [-7.647, 11.895, 9.97], [-4.093, 11.507, 9.993], [-0.454, 4.897, 10.457], [-7.523, 15.173, 10.49], [-4.062, 7.867, 10.54], [-2.09, 9.665, 10.578], [-2.591, 3.133, 10.927], [-8.523, 9.633, 11.164], [-1.199, 7.145, 11.612], [1.596, 4.396, 11.72], [-4.133, 9.994, 11.94], [-6.973, 13.189, 11.986], [-3.037, 5.549, 12.061], [0.073, 2.514, 12.079], [-8.824, 11.7, 12.203], [-5.941, 8.408, 12.297], [-5.062, 6.324, 12.783], [-1.229, 4.304, 12.844], [-10.953, 12.086, 12.933], [-7.064, 10.261, 13.035], [-8.771, 14.379, 13.053], [-5.316, 11.906, 13.126], [0.352, 5.996, 13.138], [-2.809, 8.528, 13.137], [-1.459, 1.722, 14.161], [-2.333, 6.534, 14.153], [-7.194, 7.529, 14.228], [-8.185, 12.469, 14.349], [-3.822, 4.203, 14.242], [0.883, 3.155, 14.324], [-9.673, 10.121, 14.434], [-4.886, 9.028, 14.453], [-2.248, 9.143, 15.375], [-8.187, 14.996, 15.41], [-0.123, 5.502, 15.429], [-5.917, 11.393, 15.418], [-4.354, 6.864, 15.422], [-10.253, 12.653, 15.513], [-1.735, 3.736, 15.394], [-7.49, 9.587, 15.419], [1.57, 4.314, 16.636], [-4.185, 10.112, 16.567], [-1.042, 7.423, 16.552], [-6.852, 13.324, 16.563], [-2.676, 5.55, 16.646], [-8.448, 11.408, 16.732], [-0.473, 2.053, 16.693], [-6.209, 7.816, 16.683], [-3.617, 7.953, 17.598], [-9.494, 13.78, 17.65], [-2.81, 2.995, 17.679], [-8.575, 8.835, 17.601], [-5.169, 5.614, 17.947], [-11.03, 11.469, 17.974], [-0.49, 4.545, 18.005], [-6.252, 10.368, 17.939], [-3.627, 10.531, 18.874], [2.107, 4.701, 19.002], [-1.498, 6.866, 18.901], [-7.307, 12.754, 18.86], [-5.644, 8.228, 18.99], [0.093, 2.448, 19.072], [-3.045, 5.008, 19.02], [-8.884, 10.896, 19.021], [0.186, 5.607, 20.152], [-5.559, 11.482, 19.993], [-2.4, 8.805, 20.046], [-8.238, 14.625, 20.172], [-3.963, 6.939, 20.157], [-9.816, 12.819, 20.231], [-1.804, 3.32, 20.28], [-7.592, 9.164, 20.112], [-4.943, 9.335, 21.052], [0.768, 3.507, 21.317], [-4.16, 4.321, 21.116], [-9.956, 10.221, 21.086], [-6.503, 6.997, 21.407], [-0.742, 1.204, 21.548], [-1.858, 5.868, 21.488], [-7.587, 11.706, 21.304]]}, "structure_relaxed_in_r2scan": {"lattice_angstrom": [[3.869, 3.869, 0.0], [-11.608, 11.608, 0.0], [1.177, -4.975, 36.408]], "species": ["Ru", "Ru", "Ru", "Si", "Ru", "Si", "Si", "Si", "Si", "Ru", "Si", "Si", "Si", "Ru", "Ru", "Ru", "Ru", "Ru", "Ru", "Ru", "Ru", "Ru", "Ru", "Ru", "P", "P", "P", "P", "Al", "P", "P", "Al", "Al", "Al", "Al", "Al", "Al", "P", "P", "P", "P", "P", "P", "Al", "Al", "Al", "Al", "Al", "Al", "P", "P", "P", "P", "P", "P", "Al", "Al", "Al", "Al", "Al", "Al", "P", "P", "P", "P", "P", "P", "Al", "Al", "Al", "Al", "Al", "Al", "P", "P", "P", "P", "P", "P", "Al", "Al", "Al", "Al", "Al", "Al", "P", "P", "P", "P", "P", "P", "Al", "Al", "Al", "Al", "Al", "Al", "P", "P", "P", "P", "P", "P", "Al", "Al", "Al", "Al", "Al", "Al", "P", "P", "P", "P", "P", "P", "Al", "Al", "Al", "Al", "Al", "Al", "Al", "P", "Ru", "Ru", "Ru", "Ru", "Si", "Si", "Si", "Si", "Ru", "Ru", "Ru", "Ru", "Si", "Si", "Si", "Si", "Ru", "Ru", "Ru", "Ru", "Ru", "Ru", "Ru", "Ru", "Ru", "Ru", "Ru", "Ru", "Si", "Si", "Si", "Si", "Si", "Si", "Si", "Si", "Ru", "Ru", "Ru", "Ru", "Ru", "Ru", "Ru", "Ru", "Ru", "Ru", "Ru", "Ru", "Ru", "Ru", "Ru", "Ru", "Si", "Si", "Si", "Si", "Si", "Si", "Si", "Si", "Ru", "Ru", "Ru", "Ru", "Ru", "Ru", "Ru", "Ru", "Ru", "Ru", "Ru", "Ru"], "cartesian_positions_angstrom": [[-9.937, 12.947, -14.106], [-7.825, 9.386, -14.046], [-4.311, 7.072, -13.9], [-8.063, 14.509, -13.998], [-2.013, 3.467, -13.876], [-5.507, 11.341, -13.996], [0.231, 5.607, -13.782], [-2.356, 8.648, -13.758], [-0.154, 2.275, -13.012], [1.68, 3.832, -12.884], [-6.174, 8.104, -12.832], [-2.791, 5.417, -12.8], [-8.905, 11.195, -12.871], [-4.406, 9.61, -12.758], [-6.446, 13.224, -12.827], [-0.546, 7.482, -12.117], [0.265, 0.296, -11.705], [-0.582, 4.415, -11.61], [-6.822, 10.749, -11.74], [-3.208, 7.423, -11.547], [-5.869, 6.054, -11.513], [-4.304, 12.06, -11.557], [-8.887, 13.298, -11.584], [-2.128, 2.083, -11.379], [-3.893, 5.445, -10.604], [-6.898, 12.871, -10.627], [-4.088, 9.973, -10.511], [-0.117, 2.382, -10.345], [2.077, 3.658, -10.2], [-0.226, 6.212, -10.226], [-7.54, 9.599, -9.907], [-2.006, 9.688, -9.031], [-9.972, 12.419, -9.658], [-2.044, 2.207, -8.801], [-2.144, 5.808, -8.953], [-5.664, 13.41, -8.715], [-5.59, 9.588, -8.713], [1.919, 3.974, -7.707], [-2.018, 7.778, -7.616], [-5.745, 7.614, -7.49], [-9.719, 11.564, -7.506], [-1.982, 4.042, -7.428], [-5.749, 11.513, -7.387], [-3.805, 11.602, -6.109], [-7.744, 11.607, -6.145], [-3.955, 3.878, -6.16], [-3.848, 7.727, -6.128], [-0.085, 0.017, -6.21], [0.039, 3.888, -6.206], [-7.738, 9.673, -4.788], [-7.738, 13.542, -4.788], [-3.869, 5.804, -4.788], [-3.869, 9.673, -4.788], [0.0, 1.935, -4.788], [0.0, 5.804, -4.788], [-1.935, 9.673, -3.42], [-5.804, 9.673, -3.42], [1.935, 5.804, -3.42], [-1.935, 5.804, -3.42], [-5.804, 13.542, -3.42], [-9.673, 13.542, -3.42], [-5.804, 7.738, -2.052], [-5.804, 11.608, -2.052], [-1.935, 3.869, -2.052], [-1.935, 7.738, -2.052], [-9.673, 11.608, -2.052], [1.935, 3.869, -2.052], [-3.869, 3.869, -0.684], [-3.869, 7.738, -0.684], [0.0, 0.0, -0.684], [0.0, 3.869, -0.684], [-7.738, 7.738, -0.684], [-7.738, 11.608, -0.684], [-3.869, 5.804, 0.684], [-3.869, 9.673, 0.684], [0.0, 1.935, 0.684], [0.0, 5.804, 0.684], [-7.738, 9.673, 0.684], [-7.738, 13.542, 0.684], [1.935, 5.804, 2.052], [-1.935, 5.804, 2.052], [-5.804, 13.542, 2.052], [1.935, 1.935, 2.052], [-5.804, 5.804, 2.052], [-5.804, 9.673, 2.052], [-1.935, 3.869, 3.42], [-1.935, 7.738, 3.42], [-9.673, 11.608, 3.42], [1.935, 3.869, 3.42], [-5.804, 7.738, 3.42], [-5.804, 11.608, 3.42], [0.0, 0.0, 4.788], [0.0, 3.869, 4.788], [-7.738, 7.738, 4.788], [-7.738, 11.608, 4.788], [-3.869, 3.869, 4.788], [-3.869, 7.738, 4.788], [0.004, 1.955, 6.153], [0.035, 5.818, 6.228], [-7.768, 9.657, 6.092], [-7.835, 13.58, 6.161], [-3.875, 5.797, 6.176], [-3.809, 9.628, 6.15], [-5.813, 9.578, 7.37], [-9.718, 9.764, 7.422], [-1.952, 5.833, 7.548], [-1.91, 9.52, 7.584], [-1.837, 1.888, 7.628], [1.855, 2.106, 7.647], [-5.861, 11.553, 8.552], [-9.716, 11.698, 8.784], [-1.862, 3.906, 8.849], [-5.842, 7.662, 8.82], [2.029, 3.968, 9.227], [-2.041, 7.609, 9.22], [-7.675, 11.899, 9.948], [-4.064, 11.518, 9.991], [-0.501, 4.901, 10.464], [-7.519, 15.183, 10.454], [-4.125, 7.902, 10.524], [-2.055, 9.594, 10.605], [-2.609, 3.129, 10.946], [-8.498, 9.7, 11.106], [-1.213, 7.155, 11.563], [1.548, 4.453, 11.717], [-4.123, 10.011, 11.91], [-6.965, 13.223, 11.985], [-3.033, 5.559, 12.072], [0.068, 2.542, 12.107], [-8.833, 11.741, 12.172], [-6.005, 8.454, 12.288], [-5.038, 6.416, 12.771], [-1.249, 4.312, 12.852], [-10.955, 12.113, 12.909], [-7.123, 10.289, 13.047], [-8.776, 14.423, 13.073], [-5.368, 11.901, 13.157], [0.309, 6.032, 13.191], [-2.758, 8.611, 13.153], [-1.448, 1.728, 14.136], [-2.342, 6.585, 14.144], [-7.23, 7.554, 14.207], [-8.25, 12.483, 14.323], [-3.81, 4.265, 14.279], [0.879, 3.154, 14.363], [-9.694, 10.115, 14.436], [-4.883, 9.012, 14.416], [-2.269, 9.177, 15.39], [-8.205, 15.011, 15.409], [-0.133, 5.525, 15.436], [-5.943, 11.401, 15.424], [-4.344, 6.857, 15.455], [-10.242, 12.61, 15.562], [-1.701, 3.724, 15.416], [-7.49, 9.586, 15.443], [1.571, 4.322, 16.644], [-4.207, 10.138, 16.539], [-1.027, 7.469, 16.539], [-6.858, 13.325, 16.572], [-2.636, 5.546, 16.648], [-8.429, 11.402, 16.739], [-0.439, 2.034, 16.682], [-6.192, 7.83, 16.668], [-3.602, 7.953, 17.584], [-9.454, 13.765, 17.659], [-2.767, 2.984, 17.649], [-8.562, 8.831, 17.617], [-5.159, 5.642, 17.929], [-11.013, 11.452, 17.984], [-0.471, 4.547, 18.006], [-6.244, 10.375, 17.94], [-3.629, 10.53, 18.838], [2.14, 4.693, 19.013], [-1.46, 6.9, 18.864], [-7.289, 12.744, 18.892], [-5.611, 8.208, 18.979], [0.151, 2.419, 19.051], [-2.999, 4.994, 19.004], [-8.853, 10.849, 19.032], [0.22, 5.607, 20.122], [-5.539, 11.447, 20.005], [-2.362, 8.801, 20.022], [-8.205, 14.595, 20.176], [-3.902, 6.911, 20.134], [-9.767, 12.751, 20.239], [-1.749, 3.285, 20.26], [-7.538, 9.134, 20.122], [-4.905, 9.291, 21.05], [0.823, 3.464, 21.281], [-4.096, 4.286, 21.098], [-9.892, 10.183, 21.141], [-6.46, 6.962, 21.352], [-0.682, 1.164, 21.55], [-1.806, 5.844, 21.452], [-7.54, 11.676, 21.352]]}}], "notes_on_the_results": {"notes": ["the search could add or remove atoms at the chemical potentials given, as if from a reservoir, and the interface energy includes what that gained; had the two crystals been their only source, with pure elements left over, the same cells would give 1.33 J/m², or less if those elements reacted in turn"]}, "run_times": ["structure search with the learned potential PET-MAD, 3 runs (144 to 228 atoms): 701 to 1,053 s each on 16 vCPUs (AMD EPYC, Intel Xeon).", "r²SCAN relaxation in our DFT code, 3 runs (144 to 228 atoms): 298 to 576 s each on 16 vCPUs (AMD EPYC, Intel Xeon).", "r²SCAN single point in our DFT code (144 atoms): 485 s on 16 vCPUs (AMD EPYC).", "r²SCAN single point in our DFT code (228 atoms): 186 s on 60 vCPUs (AMD EPYC).", "r²SCAN single point in our DFT code (195 atoms): 228 s on 16 vCPUs (Intel Xeon)."]}